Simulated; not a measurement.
{"formula": "ErO(OH)", "space_group": "P2_1/m", "property": "electric field gradients and quadrupole couplings", "method": {"name": "r²SCAN", "program": "our DFT code", "known_error": "In our tests on 74 crystals, 83 quadrupole couplings of various elements lay typically 10% from the measured ones, and within 25% four times in five, though small ones can be far off."}, "notes": ["The gradients are for atoms at rest. Vzz is the tensor's principal value of largest size. A coupling is the size of eQVzz/h, for the isotope's tabulated quadrupole moment Q (Stone, IAEA, INDC(NDS)-0833, 2021). A site's number counts its element's sites in the structure's order.", "Our tests had no ²H. Where water or a CH₃, NH₃ or NH₄ group turns, a measured coupling is an average, and can be far smaller.", "Any hyperfine field from the 4f moments of Er is left out.", "The remaining notes are on the crystal's structure and ground state.", "Er is calculated as trivalent, with its 4f electrons held in the core, so their moment and levels are left out. Its PAW file is pslibrary's, regenerated with an added f projector that was set by agreement with VASP.", "The gap in r²SCAN is usually too narrow, but the 4f levels that are left out, above all Pr's and Tb's, can really lie inside a wide gap, and make the real one narrower still."], "structure": {"cell": {"a": 4.26, "b": 3.579, "c": 5.88, "beta": 109.17}, "sites": [["Er", "2e", 0.1671, 0.25, 0.3112], ["O", "2e", 0.7332, 0.25, 0.4478], ["O", "2e", 0.7504, 0.25, 0.9378], ["H", "2e", 0.5176, 0.25, 0.9195]], "relaxed_in": "r²SCAN", "starting_structure": "a calculated one from the Materials Project"}, "values": {"sites": {"Er": {"Vzz_1e21_V_per_m2": null}, "O1": {"Vzz_1e21_V_per_m2": -0.55, "asymmetry": 0.55, "Vzz_axis": "at 66° to its shortest bond (to Er)", "isotope": "17O", "quadrupole_coupling_size_MHz": 0.343, "highest_NQR_line_MHz": 0.098}, "O2": {"Vzz_1e21_V_per_m2": 12.4, "asymmetry": 0.08, "Vzz_axis": "towards a neighbouring H", "isotope": "17O", "quadrupole_coupling_size_MHz": 7.65, "highest_NQR_line_MHz": 2.29}, "H": {"Vzz_1e21_V_per_m2": 4.5, "asymmetry": 0.0, "isotope": "2H", "quadrupole_coupling_size_MHz": 0.311, "highest_NQR_line_MHz": 0.233}}}, "ground_state": {"method": "r²SCAN", "program": "our DFT code", "energy_above_hull_meV_per_atom": 0, "magnetic_order_without_4f_moments": "none"}, "notes_on_the_results": {"notes": ["In 10²¹ V/m², Vzz comes out as −3.86 (asymmetry 0.09) at Er. That isn't given as a value, since the 4f electrons are frozen as a round shell, which leaves out their own gradient.", "By Löwdin's projections, O1's p orbital along the axis of Vzz holds 1.67 electrons, and the two across it 1.67 each on average; O2's p orbital along the axis of Vzz holds 1.48 electrons, and the two across it 1.79 each on average. These counts move charge from anions to cations, so they compare only between sites with like neighbours, and to about 0.03 electron. In our tests such counts followed large changes of a gradient, but not always those of about 10%."]}, "run_times": {"this_property": ["Our DFT code, r²SCAN single point with electric field gradients (8 atoms, 486 k-points): 10 s on 4 vCPUs (AMD EPYC).", "Our DFT code, r²SCAN single point (8 atoms, 486 k-points): 14 s on 4 vCPUs (AMD EPYC).", "Together these used 96 vCPU-seconds."]}}